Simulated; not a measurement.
{"formula": "CrNi5Rh6", "space_group": "Cmmm", "property": "relaxed structure and formation energy", "method": {"name": "r²SCAN", "program": "dft", "known_error": "On magnetic metals in our tests, it missed measured formation enthalpies by 0.08 eV per atom and volumes by 2% on average. Its competing phases and elements may have used any of our builds. Put on one zero, their energies agreed within 0.13 meV per atom in nine of ten, but about one magnetic run in fifty ended in another state."}, "notes": ["A learned potential took the relaxation's first steps, and DFT finished it. No distortion of lower symmetry was looked for, except any that an order of spins or orbitals brings, so the crystal may be unstable against one.", "The hull is built from a list of measured and predicted phases of these elements, in the same method. Most of those were relaxed by a learned potential and then loosely by DFT, which in a few left the potential's cell as it was.", "In our tests the cohesive energies of 22 transition metals missed by 0.4 eV per atom on average, and a compound carries its elements' errors in proportion.", "The states at the Fermi level are averaged over about 0.1 eV.", "A label such as Ni1 counts that element's sites, in the structure's order.", "The formation energy is relative to antiferromagnetic bcc Cr, ferromagnetic fcc Ni and fcc Rh.", "Our list of phases has no other structure of this formula, so none was compared.", "r²SCAN puts the magnetic metals Cr, Fe and Co too low in energy beside many of their compounds, so one that has been made can seem unstable, most of all where that element is among its competing phases. In our tests, the formation energies of CoSb, Co₂P, Zr₂Co, HfCo₂, FeGe, FeSi and Cr₃Si lay about 0.1 to 0.2 eV per atom above measured ones, but those of Pt's alloys with Cr or Fe (CrPt₃, FePt, FePt₃ and Fe₃Pt) lay about as far below.", "The calculation leaves out spin–orbit coupling, which is strong on Rh, and can change or remove the moments, and with them the order and any gap.", "r²SCAN can give a metal moments that are too large, or that the real one lacks, and can choose the wrong order."], "values": {"formation_energy_eV_per_atom": -0.011, "energy_above_hull_meV_per_atom": 42, "cohesive_energy_eV_per_atom": 4.96, "band_gap_eV": 0.0, "states_at_fermi_level_per_eV_per_atom": 0.96, "unenhanced_sommerfeld_coefficient_mJ_per_K2_per_mol_of_atoms": 2.27, "density_g_per_cm3": 10.61, "volume_Å3_per_atom": 12.55, "magnetic_order": "ferrimagnetic", "kind_of_order_is_decided_in_this_method": true, "net_moment_μB_per_formula_unit": 6.21, "dimensions_of_bonding": 3, "is_polar": false, "nearest_neighbours_Å": {"Ni–Rh": 2.58, "Cr–Rh": 2.59}, "neighbours": {"Cr": "8 Rh (4 at 2.59 and 4 at 2.61 Å) and 4 Ni at 2.65 Å [cuboctahedron]", "Ni1": "8 Rh at 2.60 Å and 4 Ni at 2.62 Å [cuboctahedron]", "Ni2": "8 Rh (2 at 2.58, 4 at 2.60 and 2 at 2.61 Å), 2 Ni at 2.61 Å and 2 Cr at 2.65 Å [cuboctahedron]", "Ni3": "8 Rh (2 at 2.58, 4 at 2.59 and 2 at 2.61 Å) and 4 Ni (2 at 2.62 and 2 at 2.68 Å) [cuboctahedron]", "Rh1": "6 Ni (2 at 2.58, 2 at 2.60 and 2 at 2.61 Å), 2 Cr at 2.59 Å and 4 Rh at 2.64 Å [cuboctahedron]", "Rh2": "7 Ni at 2.58 to 2.61 Å, 1 Cr at 2.61 Å and 4 Rh (2 at 2.62 and 2 at 2.64 Å) [cuboctahedron]"}, "shortest_distances_of_other_pairs_Å": {"Cr–Cr": 3.73}, "lowest_mixture_of_other_formulas": [{"formula": "Ni4Rh", "space_group": "I4/m", "share_of_atoms": 0.521, "formation_energy_eV_per_atom": -0.002, "structure_is_from": "Alexandria"}, {"formula": "CrRh3", "space_group": "Pm-3m", "share_of_atoms": 0.333, "formation_energy_eV_per_atom": -0.155, "structure_is_from": "the Materials Project"}, {"formula": "Rh", "share_of_atoms": 0.146}], "energy_above_that_mixture_meV_per_atom": 42}, "structure": {"cell": {"a": 3.729, "b": 11.184, "c": 7.225}, "sites": [["Cr", "2a", 0, 0, 0], ["Ni", "2d", 0, 0, 0.5], ["Ni", "4i", 0, 0.3314, 0], ["Ni", "4j", 0, 0.3359, 0.5], ["Rh", "4l", 0, 0.5, 0.2492], ["Rh", "8n", 0, 0.1675, 0.2507]], "relaxed_in": "r²SCAN", "before_relaxation": {"source": "a calculated one from the Alexandria database", "space_group": "Cmmm", "cell": {"a": 3.756, "b": 11.303, "c": 7.205}, "sites": [["Cr", "2a", 0, 0, 0], ["Ni", "2d", 0, 0, 0.5], ["Ni", "4i", 0, 0.3364, 0], ["Ni", "4j", 0, 0.3365, 0.5], ["Rh", "4l", 0, 0.5, 0.2445], ["Rh", "8n", 0, 0.1667, 0.2482]]}}, "run_times": {"relaxation_and_ground_state": ["The learned potential PET-OMat, first guess at the structure, which DFT may not use (12 atoms): 7 s on 4 vCPUs (AMD EPYC).", "r²SCAN single point, 9 runs (12 atoms): from 14 s (72 k-points, spin-polarised) to 63 s (288 k-points, spin-polarised, light settings) on 4 vCPUs (Intel Xeon), summing to 6.6 min.", "r²SCAN single point, 17 runs (spin-polarised): from 9 s (12 atoms, 324 k-points, light settings) to 1.9 min (24 atoms, 162 k-points, light settings) on 16 vCPUs, summing to 11 min.", "r²SCAN relaxation, 3 runs (spin-polarised, 5 steps): from 14 s (12 atoms, 240 k-points) to 48 s (24 atoms, 144 k-points) on 16 vCPUs (AMD EPYC), summing to 83 s.", "r²SCAN single point (24 atoms, 162 k-points, spin-polarised, light settings): 64 s on 16 vCPUs (AMD EPYC).", "r²SCAN single point with band energies (12 atoms, 600 k-points, bands at 235 k-points, spin-polarised): 40 s on 16 vCPUs (AMD EPYC).", "Together these used 4.3 vCPU-hours."]}}